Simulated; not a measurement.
{"series": "Ions by the loss of X from Ge(SiMe3)X3, in the gas", "what_changes": "the ligand X", "about": "These values are gathered from the members' own records, and the series may have further members that aren't given here. A pair of members is compared in the methods that have both. The methods disagree on it if two put it in opposite orders, each by more than any stated margin, and it's otherwise too close to tell if one is within that margin. Signs are counted likewise. A percentage is null where the mean size is within the margin. Agreement between methods doesn't show that they're right.", "quantities": [{"quantity": "the threshold at 0 K of dissociative attachment, with the electron on what is lost, in eV", "methods_and_checks": ["A threshold is the least energy that an electron has to bring for the parts at rest, with no barrier or resonance calculated, and a negative one means that the step gives out energy. Single points in PySCF, in a triple-zeta basis with diffuse functions (quadruple zeta for CCSD(T)), on ωB97X-D3(BJ) structures, with a shared spin–orbit shift and, unless the value is vertical, zero-point energy. A member may never have been made. Each ion has the lowest form that any start reached. Other isomers weren't searched for, and may lie lower. Thresholds of attachment aren't checked against measurements."], "members": [{"member": "e⁻ + GeH3(SiMe3) → GeH2(SiMe3) + H⁻ (X = H)", "ωB97M-V": 2.66, "PBE0-D3(BJ)": 2.73, "r²SCAN-D4": 2.65, "B2GP-PLYP-D3(BJ)": 2.86, "CCSD(T)": 2.74}, {"member": "e⁻ + GeMe3(SiMe3) → GeMe2(SiMe3) + CH3⁻ (X = Me)", "ωB97M-V": 3.22, "PBE0-D3(BJ)": 3.25, "r²SCAN-D4": 3.12, "B2GP-PLYP-D3(BJ)": 3.28}, {"member": "e⁻ + Ge(SiMe3)Cl3 → Ge(SiMe3)Cl2 + Cl⁻ (X = Cl)", "ωB97M-V": 0.32, "PBE0-D3(BJ)": 0.34, "r²SCAN-D4": 0.28, "B2GP-PLYP-D3(BJ)": 0.39}], "agreement": {"margin": 0.05, "all methods": {"on_each_member's_sign": {"agree": 3, "disagree": 0}, "on_each_pair's_order": {"agree": 3, "disagree": 0}}, "PBE0-D3(BJ) against ωB97M-V": {"on_each_member's_sign": {"agree": 3, "disagree": 0}, "on_each_pair's_order": {"agree": 3, "disagree": 0}, "mean_difference": 0.04, "mean_absolute_difference_as_percent_of_the_mean_size": 1.9, "mean_absolute_difference_in_changes_between_members_as_percent_of_their_mean_size": 1.7}, "r²SCAN-D4 against ωB97M-V": {"on_each_member's_sign": {"agree": 3, "disagree": 0}, "on_each_pair's_order": {"agree": 3, "disagree": 0}, "mean_difference": -0.05, "mean_absolute_difference_as_percent_of_the_mean_size": 2.4, "mean_absolute_difference_in_changes_between_members_as_percent_of_their_mean_size": 3.1}, "B2GP-PLYP-D3(BJ) against ωB97M-V": {"on_each_member's_sign": {"agree": 3, "disagree": 0}, "on_each_pair's_order": {"agree": 3, "disagree": 0}, "mean_difference": 0.11, "mean_absolute_difference_as_percent_of_the_mean_size": 5.3, "mean_absolute_difference_in_changes_between_members_as_percent_of_their_mean_size": 4.8}}}, {"quantity": "the threshold at 0 K of dissociative ionisation, in eV", "methods_and_checks": ["A threshold is the least energy that an electron has to bring for the parts at rest, with no barrier or resonance calculated, and a negative one means that the step gives out energy. Single points in PySCF, in a triple-zeta basis with diffuse functions (quadruple zeta for CCSD(T)), on ωB97X-D3(BJ) structures, with a shared spin–orbit shift and, unless the value is vertical, zero-point energy. A member may never have been made. Each ion has the lowest form that any start reached. Other isomers weren't searched for, and may lie lower. The check that follows covers only the members that are marked as within it. On 16 measured thresholds of dissociative ionisation (of halomethanes, three hydrides and three carbonyls), ωB97M-V is off by a mean of 0.25 eV (2.1%), which passes the limit of 3% that was set beforehand, as do its trends."], "members": [{"member": "e⁻ + GeH3(SiMe3) → GeH2(SiMe3)⁺ + H + 2 e⁻ (X = H)", "ωB97M-V": 10.25, "PBE0-D3(BJ)": 10.23, "r²SCAN-D4": 10.37, "B2GP-PLYP-D3(BJ)": 10.23, "CCSD(T)": 10.44}, {"member": "e⁻ + GeMe3(SiMe3) → GeMe2(SiMe3)⁺ + CH3 + 2 e⁻ (X = Me)", "ωB97M-V": 9.25, "PBE0-D3(BJ)": 9.2, "r²SCAN-D4": 9.11, "B2GP-PLYP-D3(BJ)": 9.24}, {"member": "e⁻ + Ge(SiMe3)Cl3 → Ge(SiMe3)Cl2⁺ + Cl + 2 e⁻ (X = Cl)", "ωB97M-V": 10.81, "PBE0-D3(BJ)": 10.81, "r²SCAN-D4": 10.85, "B2GP-PLYP-D3(BJ)": 10.81}], "agreement": {"margin": 0.05, "all methods": {"on_each_member's_sign": {"agree": 3, "disagree": 0}, "on_each_pair's_order": {"agree": 3, "disagree": 0}}, "PBE0-D3(BJ) against ωB97M-V": {"on_each_member's_sign": {"agree": 3, "disagree": 0}, "on_each_pair's_order": {"agree": 3, "disagree": 0}, "mean_difference": -0.0233, "mean_absolute_difference_as_percent_of_the_mean_size": 0.2, "mean_absolute_difference_in_changes_between_members_as_percent_of_their_mean_size": 3.2}, "r²SCAN-D4 against ωB97M-V": {"on_each_member's_sign": {"agree": 3, "disagree": 0}, "on_each_pair's_order": {"agree": 3, "disagree": 0}, "mean_difference": 0.00667, "mean_absolute_difference_as_percent_of_the_mean_size": 1.0, "mean_absolute_difference_in_changes_between_members_as_percent_of_their_mean_size": 16.7}, "B2GP-PLYP-D3(BJ) against ωB97M-V": {"on_each_member's_sign": {"agree": 3, "disagree": 0}, "on_each_pair's_order": {"agree": 3, "disagree": 0}, "mean_difference": -0.01, "mean_absolute_difference_as_percent_of_the_mean_size": 0.1, "mean_absolute_difference_in_changes_between_members_as_percent_of_their_mean_size": 1.3}}}, {"quantity": "the threshold at 0 K of dissociative attachment, with the electron on what remains, in eV", "methods_and_checks": ["A threshold is the least energy that an electron has to bring for the parts at rest, with no barrier or resonance calculated, and a negative one means that the step gives out energy. Single points in PySCF, in a triple-zeta basis with diffuse functions (quadruple zeta for CCSD(T)), on ωB97X-D3(BJ) structures, with a shared spin–orbit shift and, unless the value is vertical, zero-point energy. A member may never have been made. Each ion has the lowest form that any start reached. Other isomers weren't searched for, and may lie lower. Thresholds of attachment aren't checked against measurements."], "members": [{"member": "e⁻ + GeH3(SiMe3) → GeH2(SiMe3)⁻ + H (X = H)", "ωB97M-V": 1.71, "PBE0-D3(BJ)": 1.69, "r²SCAN-D4": 1.69, "B2GP-PLYP-D3(BJ)": 1.75, "CCSD(T)": 1.72}, {"member": "e⁻ + GeMe3(SiMe3) → GeMe2(SiMe3)⁻ + CH3 (X = Me)", "ωB97M-V": 1.91, "PBE0-D3(BJ)": 1.94, "r²SCAN-D4": 1.74, "B2GP-PLYP-D3(BJ)": 1.93}, {"member": "e⁻ + Ge(SiMe3)Cl3 → Ge(SiMe3)Cl2⁻ + Cl (X = Cl)", "ωB97M-V": 1.27, "PBE0-D3(BJ)": 1.36, "r²SCAN-D4": 1.38, "B2GP-PLYP-D3(BJ)": 1.33}], "agreement": {"margin": 0.05, "all methods": {"on_each_member's_sign": {"agree": 3, "disagree": 0}, "on_each_pair's_order": {"agree": 2, "disagree": 0, "too_close_to_tell": 1}}, "PBE0-D3(BJ) against ωB97M-V": {"on_each_member's_sign": {"agree": 3, "disagree": 0}, "on_each_pair's_order": {"agree": 3, "disagree": 0}, "mean_difference": 0.0333, "mean_absolute_difference_as_percent_of_the_mean_size": 2.9, "mean_absolute_difference_in_changes_between_members_as_percent_of_their_mean_size": 17.2}, "r²SCAN-D4 against ωB97M-V": {"on_each_member's_sign": {"agree": 3, "disagree": 0}, "on_each_pair's_order": {"agree": 2, "disagree": 0, "too_close_to_tell": 1}, "mean_difference": -0.0267, "mean_absolute_difference_as_percent_of_the_mean_size": 6.1, "mean_absolute_difference_in_changes_between_members_as_percent_of_their_mean_size": 43.7}, "B2GP-PLYP-D3(BJ) against ωB97M-V": {"on_each_member's_sign": {"agree": 3, "disagree": 0}, "on_each_pair's_order": {"agree": 3, "disagree": 0}, "mean_difference": 0.04, "mean_absolute_difference_as_percent_of_the_mean_size": 2.5, "mean_absolute_difference_in_changes_between_members_as_percent_of_their_mean_size": 6.3}}}]}